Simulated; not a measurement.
{"property": "adsorption energy", "adsorbate": "HfF4", "adsorbate_name": "hafnium tetrafluoride", "adsorbate_formula": "F4Hf", "surface": "W(110), with half a layer of O in threefold hollows (2×1)", "series": ["Adsorption of compounds of Hf on W(110), with half a layer of O in threefold hollows (2×1), changing the ligands", "Adsorption of the compounds MF4 on W(110), with half a layer of O in threefold hollows (2×1), changing the central atom M", "Adsorption of HfF4 on metals with adsorbed O, changing the metal, with its usual cover of O"], "definition": "The energy of the slab with one adsorbate, less those of the relaxed clean slab and the free adsorbate, so that a negative one means binding. It has no zero-point, thermal or spin–orbit term.", "method": "Plane-wave PAW DFT, with a dipole correction and Gaussian smearing of 0.2 eV, extrapolated to none. r²SCAN+rVV10 relaxed the slabs at a cutoff of 570 eV with a Γ-centred 3×3 mesh. rev-vdW-DF2 and vdW-DF2 each relaxed the lowest structure and its references again, with no search of its own (so a looser form may be lower in it) and with the slab scaled to its own lattice, at 510 eV (570 for vdW-DF2). The free adsorbate is in a box, at Γ with 0.01 eV of smearing. The DFT code's cutoffs are the middle of a smooth edge, and its single points have its search for lower electronic states. The slab's runs have no spin.", "slab": "The slab was cut from the bulk crystal, with 4 atomic layers. The lowest 2 are held at the bulk's places. Its cell has 64 W and 8 O, and one adsorbate on one side, which is 0.88 per nm².", "search": "The learned potential PET-MAD with D3 and another learned potential proposed poses from 208 starts and 48 further moves. DFT took a few steps in 10 trials, and went on to relax 4. The search was for the whole molecule, and didn't look for its reactions, whose products may lie much lower. Starts were put in contact, so a barrier may lie between the gas and a structure here.", "known_errors": "This sort of face wasn't checked against measurements. On others r²SCAN+rVV10 mostly bound small adsorbates too strongly, with mean errors of 23% for atoms, radicals and CO on bare metals, 31% for other molecules there and 41% on bare conducting compounds. Against the RPA on its own structures, on Cu, Ru, Mo and TiN, r²SCAN+rVV10 bound molecules more strongly by 0.42 eV on average (44%, in 38 cases), and atoms and radicals by 0.45 eV (12%, in 17). rev-vdW-DF2 did so by 21% and 13%. In 70 random cases, two searches that were at least as thorough as this one differed by over 0.05 eV in five (by up to 1.2 eV, or about 50%), and in a sixth only one of them found a minimum with the molecule whole. So a lower structure is missed in a few per cent or more. In 25 cases, 1.3 to 2 times the area moved the energy by 0.02 eV on average (1%), and 0.19 at most. On ten metallic faces two more held layers moved CO's and O's energies by 0.06 eV on average (2%), and by 0.13 at most.", "adsorption_energy_eV": {"r²SCAN+rVV10": -1.68, "rev-vdW-DF2": -1.27, "vdW-DF2": -1.22}, "agreement": "The 3 functionals agree on the sign. They span 0.46 eV, or 27% of r²SCAN+rVV10's value.", "log10_of_the_desorption_rate_per_s": {"about": "Only an estimate, which takes the binding energy for the barrier. Its prefactor of 1e16 per second is assumed, and could be off by two or three powers of ten. Each 0.1 eV of error in the energy is about another, and r²SCAN+rVV10 mostly binds too strongly, so the true rate is probably higher, and may lie outside the range. A reaction may come first.", "150 °C": {"r²SCAN+rVV10": -4, "range_over_the_functionals": [-4, 1]}, "300 °C": {"r²SCAN+rVV10": 1, "range_over_the_functionals": [1, 5]}}, "in_r²SCAN+rVV10": {"geometry": {"about": "A bond here is a distance within 0.4 Å of the sum of two covalent radii, or 0.3 Å with H.", "binding": "Its Hf is bonded to 2 O of the surface; 1 of its F is bonded to 1 W of the surface.", "bonds_to_the_surface": {"adsorbate Hf (which had bonds to 4 F) to surface O (which had bonds to 3 W)": {"ang": [2.26, 2.33], "bond_index_ICOBI": [0.33, 0.29]}, "adsorbate F (which had bonds to 1 Hf) to surface W (which had 1 O among its neighbours)": {"ang": [2.17], "bond_index_ICOBI": [0.26]}}, "height_of_its_lowest_F_over_the_outermost_O_ang": 0.98, "its_most_changed_bonds_free_and_adsorbed_ang": {"Hf–F": [[1.886, 2.085], [1.886, 1.93], [1.886, 1.89], [1.886, 1.886]]}, "largest_move_in_the_slab_but_for_H_ang": {"O": 0.17}, "shortest_distance_to_its_periodic_images_ang": 7.3}, "parts_of_the_energy_eV": {"straining_the_slab": 0.34, "straining_the_adsorbate": 0.92, "joining_the_two_in_those_shapes": -2.94}, "rVV10's_term_within_the_whole_eV": -0.42, "bader_charges_e": {"net_on_the_adsorbate's_atoms": -0.07, "at_its_closest_bonds_before_and_after": {"adsorbate Hf (which had bonds to 4 F)": [2.78, 2.81], "surface O (which had bonds to 3 W)": [-1.14, -1.24], "adsorbate F (which had bonds to 1 Hf)": [-0.69, -0.76], "surface W (which had 1 O among its neighbours)": [0.38, 0.52]}}, "dipole_of_the_free_adsorbate_debye": 0.01, "work_function_clean_and_covered_eV": [5.13, 5.77], "d_band_centre_of_the_clean_site_from_the_fermi_level_eV": {"W": -0.18}, "vibrations": {"about": "Harmonic and unscaled. The slab is fixed but for atoms bonded to the adsorbate (unless 6.5 or more times as heavy as their partner), so some modes are partly the slab's. The zero-point change is with all of it fixed. The adsorbed list has only modes with over 12% of their kinetic energy on the adsorbate, so it may lack the Hf–O stretching against the surface, in which mostly the slab's lighter atom moves. Modes against the surface are rough, and those under 100 cm⁻¹ aren't listed.", "free_per_cm": [682, 663, 661, 661, 173, 173, 164, 163, 163], "adsorbed_per_cm": [676, 649, 613, 575, 410, 393, 377, 373, 300, 192, 178, 167, 153, 101], "change_of_zero_point_energy_on_adsorption_eV": 0.02}, "structure": {"about": "In Å, from the slab's nearest atom, with z along the outward normal.", "cell_ang": [[10.951, 0.0, 0.0], [-3.65, 10.325, 0.0], [0.0, 0.0, 29.0]], "adsorbate": ["Hf 1.83 -0.37 3.01", "F 1.78 -1.96 4.03", "F 1.28 0.97 4.22", "F -0.02 -0.64 2.08", "F 3.70 0.05 2.78"], "nearest_atoms_of_the_slab": ["W 0.00 0.00 0.00", "O 1.63 0.93 1.17", "O 2.35 -1.68 1.15", "W 2.92 -0.03 -0.10", "W 0.95 -2.58 -0.12", "W -1.67 -2.66 -0.06", "W -2.60 -0.08 -0.06", "O -3.08 -1.72 1.08", "W 5.52 0.05 -0.11", "O 6.96 0.87 1.08", "W 3.80 -2.62 -0.04"]}}, "as_the_other_functionals_relaxed_it": {"rev-vdW-DF2": {"lattice_longer_by_percent": 0.3, "bond_from_its_Hf_to_O_ang": 2.28}, "vdW-DF2": {"lattice_longer_by_percent": 2.7, "bond_from_its_Hf_to_O_ang": 2.33}}, "orbital_levels_from_the_vacuum_eV": {"about": "An empty level within 1.2 eV of the vacuum is left out.", "r²SCAN+rVV10": {"free_adsorbate": {"highest_filled": -10.6, "lowest_empty": -1.22}}}, "runs_below": "They are those on the slab with its adsorbate, and any that ran out of memory. The references' had like inputs, and are left out with their warnings. The first steps were stopped after six on purpose, which the DFT code can call a failure.", "run_times": ["relaxations with a learned potential, and not DFT (77 atoms): 25 s on one shared H100.", "search for poses with the learned potential PET-MAD-S 1.6.0 and D3 (77 atoms): 738 s on 16 vCPUs (AMD EPYC).", "r²SCAN+rVV10 first steps from several poses in the DFT code, 3 runs (77 atoms): 2,053 to 2,447 s each on 8 vCPUs (AMD EPYC, Intel Xeon).", "r²SCAN+rVV10 relaxation, 4 runs (77 atoms): 367 to 1,591 s each on 8 vCPUs (AMD EPYC, Intel Xeon).", "r²SCAN+rVV10 forces at displaced structures, for vibrations, in the DFT code (77 atoms): 6,516 s on 8 vCPUs (AMD EPYC).", "r²SCAN+rVV10 single point (77 atoms): 1,068 s on 16 vCPUs (Intel Xeon).", "run in the DFT code that needed more memory, 2 runs: 186 to 581 s each on 8 vCPUs (Intel Xeon).", "rev-vdW-DF2 relaxation (77 atoms): 909 s on 8 vCPUs (Intel Xeon).", "rev-vdW-DF2 single point (77 atoms): 81 s on 16 vCPUs (Intel Xeon).", "vdW-DF2 relaxation (77 atoms): 601 s on 16 vCPUs (Intel Xeon).", "vdW-DF2 single point (77 atoms): 134 s on 16 vCPUs (Intel Xeon)."]}